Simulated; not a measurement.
{"formula": "Tl3OsBr2Cl6", "space_group": "C2/m", "property": "electric field gradients and quadrupole couplings", "method": {"name": "r²SCAN+rVV10", "program": "dft", "known_error": "These runs use the DFT code's usual PAW data, as the ground state did."}, "notes": ["The gradients are for atoms at rest. Vzz is the tensor's principal value of largest size. A coupling is the size of eQVzz/h, for the isotope's tabulated quadrupole moment Q (Stone, IAEA, INDC(NDS)-0833, 2021). A site's number counts its element's sites in the structure's order.", "Spin–orbit coupling is left out, which can move the gradients at and beside Tl and Os. In our tests it moved some heavy elements' by next to nothing, and Bi's in Bi₂Se₃ by over half.", "We haven't compared a gradient at Tl1, Tl2 and Os with measurement, so the known error doesn't cover it.", "The gradients are those of the magnetic state, whose order, uneven filling of the orbitals or slight distortion can give a site a gradient or an asymmetry that the structure's symmetry forbids. Where it makes a site's atoms differ, the largest is given. An NQR line leaves out the hyperfine field of that order, which would split it.", "The gradient at Os depends on how its open d shell is filled, which spin–orbit coupling, left out here, can change. In our tests on four salts of Fe with nearly degenerate d orbitals, the splittings were mostly 1.6 to 3 times too large.", "The remaining notes are on the crystal's structure and ground state.", "The ground state's two gaps alone don't show whether spin–orbit coupling has inverted the bands.", "Without a U, the gap in r²SCAN+rVV10 of a compound with moments on an open d shell can be several times too narrow.", "With spin–orbit coupling a gap in r²SCAN+rVV10 is usually too narrow, unless the bands are inverted, so it needn't be nearer the real one than the gap without.", "The magnetic orders were compared without spin–orbit coupling, which is strong on Os, and can change which is lowest.", "r²SCAN+rVV10 can choose the wrong magnetic order, or give one to a crystal that really has none."], "caution": "Some of these results are doubtful; see the notes after them.", "structure": {"cell": {"a": 15.78, "b": 8.237, "c": 5.496, "beta": 92.98}, "sites": [["Tl", "2a", 0, 0, 0], ["Tl", "4f", 0.25, 0.25, 0.5], ["Os", "2d", 0, 0.5, 0.5], ["Br", "4i", 0.1999, 0, 0.06], ["Cl", "4i", 0.3866, 0, 0.7479], ["Cl", "8j", 0.0691, 0.3007, 0.7298]], "relaxed_in": "r²SCAN+rVV10", "starting_structure": "a calculated one from the Alexandria database"}, "values": {"sites": {"Tl1": {"Vzz_1e21_V_per_m2": -19.3, "asymmetry": 0.67}, "Tl2": {"Vzz_1e21_V_per_m2": -12.8, "asymmetry": 0.8}, "Os": {"Vzz_1e21_V_per_m2": -7.15, "asymmetry": 0.27, "Vzz_axis": "at 23° to its shortest bond (to Cl)", "isotope": "189Os", "quadrupole_coupling_size_MHz": 149, "highest_NQR_line_MHz": 75.3}, "Br": {"Vzz_1e21_V_per_m2": 5.81, "asymmetry": 0.7, "isotope": "79Br", "quadrupole_coupling_size_MHz": 43.4, "highest_NQR_line_MHz": 23.4}, "Cl1": {"Vzz_1e21_V_per_m2": 16.1, "asymmetry": 0.06, "isotope": "35Cl", "quadrupole_coupling_size_MHz": 31.9, "highest_NQR_line_MHz": 16.0}, "Cl2": {"Vzz_1e21_V_per_m2": 17.2, "asymmetry": 0.19, "isotope": "35Cl", "quadrupole_coupling_size_MHz": 34.0, "highest_NQR_line_MHz": 17.1}}}, "ground_state": {"method": "r²SCAN+rVV10", "program": "dft", "energy_above_hull_meV_per_atom": 92, "magnetic_order": "antiferromagnetic"}, "notes_on_the_results": {"notes": ["By Löwdin's projections in the DFT code, Os's d orbitals hold 6.25 electrons, and dxy + dx²−y² − (dxz + dyz)/2 − dz² is −0.06, with z along the axis of Vzz. These counts move charge from anions to cations, so they compare only between sites with like neighbours, and to about 0.03 electron. A positive imbalance makes Vzz more positive, but uneven p orbitals, which aren't counted, often outweigh it.", "Where the asymmetry is near 1, Vzz's sign and axis say little."]}, "run_times": {"this_property": ["r²SCAN+rVV10 single point with electric field gradients (24 atoms, 60 k-points, spin-polarised): 20 s on 16 vCPUs (Intel Xeon).", "r²SCAN+rVV10 single point (24 atoms, 60 k-points, spin-polarised): 3.3 min on 16 vCPUs (Intel Xeon).", "Together these used 58 vCPU-minutes."]}}